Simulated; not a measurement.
{"material": "amorphous Sn₄₁In₂₉Ga₂₃Zr₇ oxide", "family": "amorphous oxide semiconductors", "design": {"base": "Sn", "second": "In", "second_percent": 29, "third": "Zr", "third_percent": 7, "fourth": "Ga", "fourth_percent": 23}, "nominal_atomic_percent": {"Ga": 8.39, "In": 10.58, "O": 63.5, "Sn": 14.96, "Zr": 2.55}, "method": "One cell of this glass, which learned potentials quenched from the melt and DFT then relaxed. One cell's values scatter about the glass's. Springs kept the hot anions from pairing. So fast a quench leaves more disorder than a real glass has, and the composition may really crystallise or unmix. VASP then calculated the cells in r²SCAN+rVV10 at one k-point, without spin. A cell counts as relaxed if no force is over 0.15 eV/Å. A learned potential proposes how the ions follow a strain or a field, and directions in which it slides are pinned. That can leave one cell's modulus a fifth too high. The moduli are Voigt's averages, an upper bound. Neighbours are counted within 1.32 times the cation's usual distance to its three nearest anions, and their means are over the cations. The mean bond length averages each kind of bond's median. The formation energy is from the elements' crystals and molecules, whose runs had their own cutoff and k-meshes, with no correction. The electrons' responses are plain r²SCAN's. ε∞ is from our DFT code, by perturbation theory on a 3×3×3 mesh, with the cells as VASP had relaxed them. The ions' part of κ is VASP's, with Born charges from a finite field at one k-point. The spectrum is VASP's, of independent electrons on a 3×3×3 mesh, with the empty bands raised by HSE06's shift. Tauc's line is fitted where α is 30,000 to 200,000 per cm, and no gap is given where it ends well below the cells' lowest transitions. The index is at 633 nm, from our DFT code's ε∞, with that spectrum's dispersion.", "check_against_measurements": {"summary": "Against measurements on dense films and bulk glasses of oxides and oxynitrides, this method's mean error, and its root-mean-square error in a change, were: density 1% low and 5% (45 cases); Young's modulus 18% low and 21% (29 cases); index 1% high and 3% (34 cases); dielectric constant κ 3% low and 37% (76 cases); Tauc gap 13% low and 23% (31 cases, and 1 with no value). Over amorphous materials of all sorts, they were 1% high and 2% for 50 bond lengths, and 1% high and 13% for 53 coordination numbers. No formation energy or thermal conductivity was compared. Those cases had ε∞ from VASP's finite field at one k-point, so the index and κ with our DFT code's ε∞ haven't been compared with measurements.", "properties": {"density": {"bar": "met", "least_change_taken_as_resolved": "12%"}, "Young's modulus": {"bar": "missed, with an error in a change of 21% (23% among films), against a bar of 11% and 64% for predicting no change", "least_change_taken_as_resolved": "26%"}, "refractive index": {"bar": "missed, with an error in a change of 4.1% among films, against a bar of 3.5% and 19% for predicting no change", "least_change_taken_as_resolved": "7%"}, "dielectric constant κ": {"bar": "missed, with an error in a change of 37% (45% among films), against a bar of 15% and 90% for predicting no change", "least_change_taken_as_resolved": "57%"}, "mean bond length": {"bar": "missed, with an error in a change of 2.7% among films, against a bar of 2% and 22% for predicting no change", "least_change_taken_as_resolved": "4%"}, "mean coordination number": {"bar": "missed, with an error in a change of 13% (15% among films), against a bar of 10% and 69% for predicting no change", "least_change_taken_as_resolved": "17%"}}}, "atoms_in_the_cell": {"Ga": 9, "In": 11, "O": 64, "Sn": 15, "Zr": 2}, "density_g_per_cm3": 6.392, "youngs_modulus_gpa": 123.371, "mean_coordination": 5.541, "mean_bond_length_angstrom": 2.06, "formation_energy_ev_per_atom": -1.938, "static_dielectric_constant": 15.401, "refractive_index": 2.106, "bulk_modulus_gpa": 122.929, "shear_modulus_gpa": 46.285, "electronic_dielectric_constant": 4.244, "hse06_gap_between_levels_at_gamma_ev": 2.683, "failures": [], "structure_from_the_learned_potential": {"cubic_cell_side_angstrom": 10.827, "positions_angstrom": {"Ga": [[10.606, 2.557, 2.793], [5.708, 1.863, 9.686], [0.308, 4.592, 0.948], [4.524, 9.736, 4.658], [0.211, 3.375, 7.929], [8.627, 1.047, 8.259], [9.822, 9.885, 2.901], [2.357, 9.971, 9.632], [3.828, 6.306, 2.633]], "In": [[4.816, 4.368, 0.563], [4.413, 6.517, 5.655], [10.035, 9.26, 9.156], [8.728, 6.787, 0.308], [10.531, 0.842, 5.912], [1.152, 7.425, 3.781], [9.068, 5.738, 3.442], [8.661, 8.945, 5.831], [2.73, 1.949, 8.322], [7.135, 0.592, 3.643], [2.305, 0.937, 4.001]], "O": [[1.392, 10.455, 5.401], [9.094, 0.182, 10.057], [5.567, 4.297, 5.523], [3.144, 2.841, 4.607], [8.331, 7.654, 4.22], [3.389, 5.297, 7.076], [9.965, 4.979, 8.207], [10.519, 0.667, 2.355], [1.76, 3.799, 8.898], [9.539, 2.556, 8.907], [0.081, 5.795, 4.462], [1.278, 6.892, 7.544], [8.778, 1.953, 6.458], [2.734, 5.97, 4.379], [6.755, 0.797, 8.435], [0.301, 8.738, 2.497], [4.877, 0.234, 5.865], [2.699, 7.766, 9.915], [9.042, 3.568, 2.972], [5.876, 6.362, 7.188], [10.417, 7.461, 10.121], [8.376, 9.284, 1.934], [2.454, 7.426, 2.114], [9.438, 10.379, 7.372], [7.623, 6.379, 1.998], [1.131, 9.61, 8.266], [4.704, 2.569, 8.182], [1.024, 4.0, 2.647], [7.477, 5.969, 9.559], [7.067, 3.832, 7.739], [1.868, 0.973, 9.919], [8.983, 7.473, 7.347], [0.767, 9.689, 0.04], [5.403, 8.616, 9.035], [1.532, 5.628, 10.82], [4.343, 5.148, 9.489], [5.143, 7.117, 3.746], [10.471, 6.259, 1.714], [6.996, 3.104, 10.329], [4.78, 6.488, 0.985], [9.067, 10.57, 4.481], [6.273, 3.879, 2.068], [0.539, 2.186, 4.448], [3.55, 8.481, 5.844], [3.645, 10.742, 8.402], [0.096, 8.101, 5.572], [7.977, 8.597, 9.972], [7.834, 1.12, 1.718], [6.292, 9.588, 4.029], [5.139, 1.404, 2.903], [2.29, 1.275, 1.876], [3.486, 10.204, 3.262], [6.007, 8.902, 1.216], [5.814, 0.354, 0.006], [10.692, 2.687, 0.828], [9.105, 4.537, 0.306], [0.696, 4.351, 6.347], [3.888, 4.467, 2.5], [6.815, 9.08, 6.887], [6.894, 2.446, 4.406], [4.31, 2.352, 0.088], [0.943, 1.789, 7.291], [8.675, 5.136, 5.504], [3.483, 9.851, 0.352]], "Sn": [[8.407, 4.202, 9.226], [10.375, 6.101, 6.539], [7.546, 10.243, 0.351], [0.706, 0.857, 0.634], [7.934, 3.108, 1.351], [7.661, 3.506, 5.853], [5.418, 10.317, 7.621], [6.828, 8.002, 2.879], [5.122, 4.485, 7.683], [1.601, 4.201, 4.576], [1.683, 8.805, 6.596], [4.549, 8.178, 10.811], [2.379, 5.739, 8.91], [4.146, 0.662, 1.33], [1.044, 7.633, 0.674]], "Zr": [[7.073, 7.529, 8.293], [5.021, 3.27, 3.733]]}}, "structure_relaxed_by_dft": {"cubic_cell_side_angstrom": 10.821, "positions_angstrom": {"Ga": [[10.605, 2.552, 2.79], [5.7, 1.864, 9.676], [0.318, 4.589, 0.95], [4.527, 9.718, 4.653], [0.2, 3.369, 7.932], [8.626, 1.047, 8.254], [9.813, 9.872, 2.905], [2.355, 9.952, 9.625], [3.825, 6.3, 2.627]], "In": [[4.814, 4.365, 0.555], [4.413, 6.502, 5.645], [10.023, 9.245, 9.141], [8.723, 6.789, 0.317], [10.53, 0.841, 5.908], [1.156, 7.419, 3.78], [9.07, 5.739, 3.443], [8.656, 8.945, 5.823], [2.725, 1.946, 8.328], [7.129, 0.595, 3.639], [2.314, 0.929, 4.002]], "O": [[1.398, 10.442, 5.396], [9.108, 0.187, 10.063], [5.559, 4.316, 5.502], [3.143, 2.841, 4.615], [8.349, 7.664, 4.201], [3.379, 5.281, 7.066], [9.956, 4.988, 8.217], [10.508, 0.662, 2.352], [1.758, 3.798, 8.898], [9.523, 2.56, 8.918], [0.082, 5.795, 4.464], [1.287, 6.887, 7.53], [8.791, 1.972, 6.459], [2.736, 5.971, 4.376], [6.754, 0.791, 8.426], [0.301, 8.725, 2.498], [4.89, 0.241, 5.854], [2.707, 7.763, 9.891], [9.034, 3.568, 2.99], [5.865, 6.356, 7.189], [10.407, 7.445, 10.104], [8.376, 9.268, 1.917], [2.458, 7.429, 2.099], [9.431, 10.369, 7.364], [7.614, 6.364, 2.002], [1.12, 9.6, 8.258], [4.697, 2.564, 8.165], [1.032, 4.003, 2.648], [7.462, 5.97, 9.567], [7.062, 3.831, 7.733], [1.868, 0.968, 9.92], [8.985, 7.48, 7.357], [0.768, 9.666, 0.043], [5.397, 8.612, 9.02], [1.539, 5.633, 10.814], [4.344, 5.142, 9.478], [5.142, 7.122, 3.742], [10.469, 6.262, 1.716], [6.981, 3.111, 10.327], [4.789, 6.478, 0.978], [9.066, 10.576, 4.484], [6.265, 3.883, 2.074], [0.544, 2.185, 4.453], [3.568, 8.475, 5.862], [3.64, 10.732, 8.388], [0.098, 8.101, 5.57], [7.969, 8.602, 9.963], [7.836, 1.124, 1.711], [6.299, 9.579, 4.02], [5.134, 1.404, 2.897], [2.272, 1.264, 1.873], [3.485, 10.183, 3.251], [6.007, 8.888, 1.211], [5.812, 0.356, 0.011], [10.696, 2.692, 0.819], [9.094, 4.536, 0.314], [0.679, 4.344, 6.348], [3.869, 4.454, 2.484], [6.816, 9.073, 6.88], [6.871, 2.433, 4.427], [4.288, 2.355, 0.08], [0.936, 1.77, 7.304], [8.663, 5.152, 5.511], [3.487, 9.843, 0.352]], "Sn": [[8.396, 4.209, 9.227], [10.37, 6.104, 6.544], [7.544, 10.244, 0.349], [0.686, 0.848, 0.624], [7.926, 3.114, 1.357], [7.665, 3.51, 5.847], [5.413, 10.309, 7.608], [6.824, 7.992, 2.872], [5.117, 4.479, 7.674], [1.592, 4.196, 4.58], [1.693, 8.802, 6.594], [4.548, 8.171, 10.804], [2.379, 5.735, 8.903], [4.133, 0.669, 1.322], [1.037, 7.633, 0.673]], "Zr": [[7.065, 7.526, 8.293], [5.006, 3.272, 3.735]]}}, "run_times": ["r²SCAN response to a field in our DFT code, 4 runs (99 to 101 atoms): 26 to 35 s each on one H100."]}